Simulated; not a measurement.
{"formula": "SmRh", "space_group": "Pm-3m", "property": "Bader charges", "method": {"name": "r²SCAN, with Bader's analysis of the density", "program": "our DFT code", "known_error": "In our tests on ten compounds of lanthanides with 4f in the core, our DFT code's charge on the lanthanide was 0.03 to 0.08 e higher than VASP's, and no other element's differed by more."}, "notes": ["A Bader charge is not an oxidation state: in a salt it's usually smaller, and in an alloy it also counts how the atoms share the space.", "Our own script averages the atoms' charges, and gives any maximum of the density on a bond between two like atoms of a non-metal or metalloid to those atoms.", "Electrons between the atoms, as in an electride, count as an atom's unless the density has a maximum there.", "The remaining notes are on the crystal's structure and ground state.", "A real form can lie above another if it is made at high pressure or temperature. DFT can also misrank two forms, as r²SCAN puts rutile above anatase, and hcp Co above bcc.", "Sm is calculated as trivalent, with its 4f electrons held in the core, so their moment and levels are left out. Its PAW file is pslibrary's, regenerated with an added f projector that was set by agreement with VASP."], "values": {"mean_charges_e": {"Sm": 1.42, "Rh": -1.42}, "mean_basin_volumes_Å3": {"Sm": 17.6, "Rh": 24.4}}, "structure": {"cell": {"a": 3.477}, "sites": [["Sm", "1a", 0, 0, 0], ["Rh", "1b", 0.5, 0.5, 0.5]], "relaxed_in": "r²SCAN", "starting_structure": "a measured one from the Crystallography Open Database"}, "ground_state": {"method": "r²SCAN", "program": "our DFT code", "energy_above_hull_meV_per_atom": 8, "magnetic_order_without_4f_moments": "none"}, "notes_on_the_results": {"notes": ["The remaining notes are on the crystal's structure and ground state.", "The crystal lies 8 meV per atom above another structure of this formula, one built by analogy with a form of CeRh, in space group Cmcm."]}, "run_times": {"this_property": ["Our DFT code, r²SCAN single point with Bader charges (2 atoms, 5,324 k-points): 6 s on 4 vCPUs (AMD EPYC)."]}}